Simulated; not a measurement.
{"formula": "RbPb3Cl7", "space_group": "C2/m", "property": "spin–orbit splittings at the band edges", "method": {"name": "r²SCAN with spin–orbit coupling", "program": "dft", "known_error": "In our tests on 11 semiconductors with no atom heavier than tellurium, r²SCAN's split-off energies were typically 5% under the measured ones (in Carrier and Wei, arXiv:cond-mat/0403409), while its gaps are usually too narrow, and its spin splittings have had only one test against measurement (Sakano et al., arXiv:1205.3005)."}, "notes": ["The bands, and so the gap, were made self-consistent with spin–orbit coupling, with no atom moved.", "The crystal has an inversion, which with time reversal keeps every level twofold, so no band's spins are split.", "Coordinates of k are in the reciprocal axes of the conventional cell.", "The remaining notes are on the crystal's structure and ground state.", "Without spin–orbit coupling, the gap in r²SCAN+rVV10 of a halide of Tl or Pb is typically about 10% too narrow.", "With spin–orbit coupling a gap in r²SCAN+rVV10 is usually too narrow, so it needn't be nearer the real one than the gap without."], "values": {"r²SCAN_gap_without_the_coupling_eV": 3.55, "r²SCAN_gap_with_the_coupling_eV": 3.03, "valence_top_at": "near k = (0, 0.83, 0)", "conduction_bottom_at": "near k = (0, 0.46, 0.5)", "valence_spin_splitting_meV": 0, "valence_spin_splitting_coefficient_α_eV_Å": 0, "conduction_spin_splitting_meV": 0, "conduction_spin_splitting_coefficient_α_eV_Å": 0}, "structure": {"cell": {"a": 9.034, "b": 10.609, "c": 7.088, "beta": 107.45}, "sites": [["Rb", "2a", 0, 0, 0], ["Pb", "2b", 0, 0.5, 0], ["Pb", "4h", 0, 0.2698, 0.5], ["Cl", "2c", 0, 0, 0.5], ["Cl", "4i", 0.3454, 0, 0.2953], ["Cl", "8j", 0.1785, 0.2921, 0.2194]], "relaxed_in": "r²SCAN+rVV10", "starting_structure": "a calculated one from the Alexandria database"}, "ground_state": {"method": "r²SCAN+rVV10", "program": "dft", "energy_above_hull_meV_per_atom": 64, "magnetic_order": "none"}, "notes_on_the_results": {"notes": ["Without the coupling, neither edge is a threefold level that lies clear of the other bands, so no split-off energy is given."]}, "run_times": {"this_property": ["r²SCAN single point, 2 runs (11 atoms): 11 s (36 k-points) and 17 s (120 k-points) on 4 vCPUs (Intel Xeon).", "r²SCAN single point with band energies (11 atoms, 36 k-points, bands at 74 k-points): 9 s on 16 vCPUs (Intel Xeon).", "r²SCAN single point with band energies, 2 runs (11 atoms, 36 k-points): 15 s (bands at 30 k-points) and 22 s (bands at 53 k-points) on 4 vCPUs (Intel Xeon).", "r²SCAN+SOC single point with band energies (11 atoms, 36 k-points, with a search for the band edges over many further k-points): 20 s on 16 vCPUs (Intel Xeon).", "Together these used 12 vCPU-minutes."]}}